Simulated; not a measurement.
{"formula": "Ag2Pt2O7", "space_group": "Fd-3m", "property": "electric field gradients and quadrupole couplings", "method": {"name": "r²SCAN", "program": "dft", "known_error": "In our tests on 74 crystals, none a known magnet or with a U, 83 quadrupole couplings lay typically 10% from the measured ones, but small ones can be far off, and in four salts with nearly degenerate d orbitals Fe's Mössbauer splittings were mostly 1.6 to 3 times too large."}, "notes": ["The gradients are for atoms at rest. Vzz is the tensor's principal value of largest size. A coupling is the size of eQVzz/h, for the isotope's tabulated quadrupole moment Q (Stone, IAEA, INDC(NDS)-0833, 2021). A site's number counts its element's sites in the structure's order.", "Spin–orbit coupling is left out, which can move the gradients at and beside Pt. In our tests it moved some heavy elements' by next to nothing, and Bi's in Bi₂Se₃ by over half.", "The gradients are those of the magnetic state, whose order, uneven filling of the orbitals or slight distortion can give a site a gradient or an asymmetry that the structure's symmetry forbids. Where it makes a site's atoms differ, the largest is given. An NQR line leaves out the hyperfine field of that order, which would split it.", "The remaining notes are on the crystal's structure and ground state.", "Without a U, r²SCAN can turn an insulating oxide or halide with moments into a metal.", "r²SCAN can give a metal moments that are too large, or that the real one lacks, and can choose the wrong order."], "caution": "Some of these results are doubtful; see the notes after them.", "structure": {"origin_choice": 2, "cell": {"a": 10.053}, "sites": [["Ag", "16c", 0, 0, 0], ["Pt", "16d", 0.5, 0.5, 0.5], ["O", "8a", 0.125, 0.125, 0.125], ["O", "48f", 0.4179, 0.125, 0.125]], "relaxed_in": "r²SCAN", "starting_structure": "a calculated one from the Alexandria database"}, "values": {"sites": {"Ag": {"Vzz_1e21_V_per_m2": 12.7, "asymmetry": 0.0}, "Pt": {"Vzz_1e21_V_per_m2": null}, "O1": {"Vzz_1e21_V_per_m2": 0.0}, "O2": {"Vzz_1e21_V_per_m2": 9.36, "asymmetry": 0.46, "Vzz_axis": "along ⟨110⟩", "isotope": "17O", "quadrupole_coupling_size_MHz": 5.8, "highest_NQR_line_MHz": 1.67}}}, "ground_state": {"method": "r²SCAN", "program": "dft", "energy_above_hull_meV_per_atom": 12, "magnetic_order": "ferromagnetic"}, "notes_on_the_results": {"notes": ["In 10²¹ V/m², Vzz comes out as −3.89 (asymmetry 0.00) at Pt. That isn't given as a value, since it's what is left of large parts that cancel, on which our codes have disagreed.", "By Löwdin's projections, O2's p orbital along the axis of Vzz holds 1.47 electrons, and the two across it 1.70 each on average. These counts move charge from anions to cations, so they compare only between sites with like neighbours, and to about 0.03 electron. In our tests such counts followed large changes of a gradient, but not always those of about 10%.", "At Ag, a coarser mesh of k-points may change the gradient by up to a quarter, or by 0.04 × 10²¹ V/m² where it is small."]}, "run_times": {"this_property": ["r²SCAN single point with electric field gradients, 2 runs (22 atoms, spin-polarised): 15 s (7×7×7 k-mesh) and 29 s (9×9×9 k-mesh) on 16 vCPUs (AMD EPYC).", "r²SCAN single point (22 atoms, 7×7×7 k-mesh, spin-polarised): 25 s on 16 vCPUs (AMD EPYC).", "Together these used 18 vCPU-minutes."]}}